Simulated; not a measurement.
{"material": "amorphous SiO₂/largely crystalline HfO₂ with an oxide layer of 50% C and 50% Y", "family": "dipole layers between amorphous silica and largely crystalline hafnia", "design": {"dopant": "Y", "codopant": "C", "share": 50}, "added_cations_1e14_per_cm2": {"C": 3.63, "Y": 3.63}, "method": "Learned potentials made this structure. NEP89 quenched the two films, and PET-MAD relaxed them, and then, with every mass set to 25 u, melted the middle of the stack at 5000 K, held it at 3200 K for 4.5 ps, cooled it to 1400 K in 9 ps and then to 100 K, and relaxed it. r²SCAN at 500 eV (PAW, Γ point, dipole correction) then relaxed it for up to 12 steps, towards 0.12 eV/Å. Atoms tagged 0 stayed where the potentials put them, and those tagged 2 moved as one body. The undoped stacks' and crystalline oxides' values were calculated beforehand in the DFT code, with the same PAW files. A threshold shift is the vacuum step of a blank, which is the same stack with a layer of HfO₂, less this stack's. In trials with C alone, no chain of bonds joined the silica to the hafnia in 12 of 16 cells. The shift of such a cell is that of two separate faces with the oxide between them, and not of a bonded gate stack. About half of the carbon was free CO₂.", "check_against_measurements": "This method missed its check: for six elements, differences between mean shifts were 0.32 V off, where 0.25 was allowed and predicting no change gives 0.44. That supports a large change's direction, and not its size. The other quantities are unchecked. No measured shift was compared for C. Measured with Y alone, in other stacks: −0.14 V for 0.1 nm of its oxide, and −0.22 V for 0.7 nm (Zheng et al., IEEE Transactions on Electron Devices, 2022).", "limits": "There is no silicon channel, gate metal or fixed charge, and the layer was put at the interface by hand. The potentials have no explicit long-range electrostatics. PET-MAD's energies favour large dipoles more than r²SCAN's do, so it probably exaggerates differences between layers. The slab's free faces can set its gap. The melt's height is fixed by an assumed volume for each oxide, which the added thickness mostly repeats.", "note": "This is one small glass. Its step scatters from glass to glass by 0.6 to 1.2 V, depending on the layer, so only the mean of many is a prediction. A state's shares are as the DFT code divides it among the atoms, and another division would give other shares.", "zero_of_the_shifts": "The blank only adds HfO₂ to HfO₂, which should shift nothing, yet its vacuum step lies 0.26 ± 0.05 V from that of the stack with no layer, for an unknown cause. So the zero of these shifts is unsure by about that much, and those from the blank were mostly more negative than the measured ones.", "threshold_shift_of_all_cells_V": {"mean": -0.481, "standard_error": 0.088, "cells": 124, "mean_from_the_stack_with_no_layer": -0.215}, "r2SCAN": {"vacuum_step_hafnia_less_silica_eV": -1.049, "slab_gap_eV": 4.163, "highest_filled_state_shares": {"O": 0.95, "Si": 0.0, "Hf": 0.04, "C": 0.0, "Y": 0.0}, "lowest_empty_state_shares": {"O": 0.42, "Si": 0.01, "Hf": 0.45, "C": 0.08, "Y": 0.04}, "threshold_shift_V": -0.847, "largest_force_left_eV_per_angstrom": 1.306, "dopants": {"C": {"effective_coordination_number": 2.65, "oxygen_bond_angstrom": 1.25, "share_of_its_oxygens_on_Si": 0.18, "share_of_its_oxygens_on_Hf": 0.36}, "Y": {"effective_coordination_number": 5.73, "oxygen_bond_angstrom": 2.299, "share_of_its_oxygens_on_Si": 0.38, "share_of_its_oxygens_on_Hf": 0.43}}, "Si_O_Si_bridges": 43, "oxygens_on_one_Si": 10, "O_O_bonds": 0}, "structure_from_the_learned_potentials": {"cell_angstrom": [10.5, 10.5, 30.0], "elements": "O O O O Si Si O Si Si Si Si O O Si O O O O Si O O O Si O O O Si Si O Si Si Si Si O O O O Si O O O Si O Si O O O O Si O O O O O O Si Si O Si O O O O O Si O O O O Si O O Hf O O O O O O O O O O O O O O Hf O Hf O Hf O O Hf O O O O O Hf Hf O Hf O O O O O Hf O Hf Hf Hf O Hf O Hf O Hf O O O O O O Hf Hf Hf O Hf O O O Hf Hf Hf O O O O Hf Hf O O O C O O O C O O O Y C O O C O Y Y O Y O O", "tags": "1110011010111111010010010010010001010111011110111000001101001110101001011121111211222112221122121211212122222221122212121212111222121121211211121111111111111111111111", "positions_angstrom": [[1.952, 4.817, 11.326], [3.872, 7.598, 15.831], [10.367, 2.057, 14.95], [1.158, 9.436, 7.432], [10.282, 9.322, 8.238], [6.039, 5.638, 12.584], [4.377, 0.873, 12.771], [3.871, 9.848, 6.746], [0.479, 0.659, 14.334], [7.702, 5.45, 6.698], [3.975, 0.152, 9.672], [3.782, 6.73, 10.714], [0.63, 6.762, 10.152], [2.33, 7.509, 16.147], [1.44, 7.876, 14.796], [9.878, 10.178, 13.783], [6.388, 6.367, 6.499], [3.2, 9.174, 13.215], [8.786, 3.986, 9.091], [4.925, 8.612, 6.576], [10.3, 4.395, 9.534], [4.45, 1.598, 9.068], [5.206, 7.167, 7.259], [1.22, 0.034, 15.73], [5.641, 7.363, 8.824], [8.546, 9.056, 5.658], [2.025, 7.998, 13.292], [4.771, 2.083, 7.555], [7.656, 3.997, 5.963], [1.112, 5.234, 9.963], [1.164, 9.407, 5.82], [3.706, 4.853, 8.155], [9.131, 0.048, 6.061], [4.887, 4.902, 9.287], [3.899, 6.18, 7.219], [8.1, 3.485, 10.484], [9.299, 10.493, 7.691], [7.593, 3.033, 11.962], [9.06, 7.881, 11.573], [4.525, 4.952, 12.459], [9.624, 7.906, 7.778], [10.487, 8.052, 10.904], [5.355, 3.12, 14.577], [8.735, 2.387, 14.696], [5.282, 10.206, 10.572], [0.422, 7.996, 5.412], [2.786, 0.157, 10.834], [6.348, 6.293, 11.118], [5.21, 6.348, 9.99], [3.931, 3.467, 7.323], [6.352, 2.299, 7.422], [4.395, 0.877, 6.511], [0.125, 0.099, 5.355], [2.744, 9.601, 5.562], [7.854, 1.156, 15.241], [2.946, 0.165, 12.47], [9.46, 7.758, 6.142], [1.014, 8.426, 12.138], [7.792, 2.586, 6.769], [8.871, 6.288, 5.922], [6.982, 4.336, 12.717], [6.608, 1.754, 11.745], [8.684, 2.553, 13.069], [8.246, 1.367, 5.779], [5.766, 0.396, 11.992], [8.867, 2.793, 7.98], [1.702, 0.838, 13.262], [2.251, 5.004, 8.853], [7.91, 5.144, 8.303], [3.211, 5.698, 11.862], [3.472, 9.816, 8.334], [0.006, 9.289, 9.831], [8.485, 7.722, 16.811], [3.156, 9.477, 20.988], [1.43, 9.481, 24.642], [8.303, 2.452, 20.923], [2.986, 5.951, 20.895], [5.487, 5.925, 20.694], [0.729, 7.264, 19.927], [6.673, 5.983, 24.645], [5.785, 8.161, 19.385], [3.338, 7.77, 18.812], [1.745, 7.731, 22.826], [9.488, 9.486, 24.593], [9.484, 5.99, 24.6], [8.368, 0.835, 18.544], [5.627, 2.639, 20.534], [5.525, 0.733, 24.214], [4.275, 4.24, 22.632], [8.117, 5.987, 23.123], [5.888, 0.397, 18.771], [4.27, 7.632, 20.59], [4.275, 0.734, 22.627], [7.001, 4.235, 22.83], [6.985, 0.446, 16.916], [7.0, 0.735, 22.829], [8.469, 6.079, 20.763], [4.231, 5.993, 24.59], [5.125, 10.065, 16.441], [4.184, 4.192, 16.664], [5.529, 4.235, 24.217], [2.09, 0.698, 20.388], [6.999, 7.735, 22.832], [4.376, 4.061, 20.537], [1.748, 0.733, 22.825], [9.527, 0.735, 22.639], [9.487, 2.485, 24.594], [6.674, 9.485, 24.645], [1.746, 4.237, 22.82], [2.863, 9.483, 23.109], [4.232, 9.486, 24.582], [6.998, 2.503, 19.159], [9.285, 0.646, 20.36], [0.282, 0.733, 24.22], [9.526, 4.237, 22.64], [5.525, 7.734, 24.218], [8.848, 3.599, 18.662], [0.283, 4.234, 24.221], [7.391, 8.987, 15.751], [0.28, 7.732, 24.224], [6.454, 2.343, 17.195], [1.429, 5.98, 24.644], [8.312, 9.504, 21.034], [1.43, 2.487, 24.636], [0.36, 9.94, 20.262], [0.608, 4.681, 19.071], [6.916, 6.393, 19.328], [2.866, 5.985, 23.112], [8.115, 9.485, 23.121], [4.232, 2.486, 24.581], [2.006, 6.178, 19.026], [6.674, 2.484, 24.641], [7.004, 6.456, 17.19], [6.345, 4.478, 18.754], [8.117, 2.484, 23.12], [9.576, 7.948, 20.531], [2.864, 2.486, 23.107], [2.954, 0.471, 18.678], [2.94, 2.528, 20.989], [9.528, 7.732, 22.639], [9.727, 6.035, 16.632], [9.854, 3.851, 20.359], [4.422, 9.722, 18.284], [4.274, 7.733, 22.629], [3.064, 3.09, 14.231], [1.843, 6.244, 16.982], [3.226, 3.95, 17.434], [0.339, 2.08, 20.301], [2.163, 3.37, 17.1], [2.708, 6.576, 13.103], [4.196, 3.112, 14.415], [6.459, 9.775, 12.938], [0.089, 5.213, 14.762], [6.218, 6.755, 13.737], [5.31, 8.629, 14.687], [9.891, 6.056, 15.295], [8.529, 7.844, 18.79], [3.344, 4.403, 18.707], [0.835, 9.548, 16.484], [10.145, 9.244, 16.684], [10.457, 3.924, 16.993], [6.44, 4.381, 16.495], [8.465, 3.681, 15.641], [8.406, 8.727, 13.379], [9.203, 7.042, 14.782], [1.817, 8.891, 17.04]]}, "structure_after_r2SCAN": {"cell_angstrom": [10.5, 10.5, 30.0], "elements": "O O O O Si Si O Si Si Si Si O O Si O O O O Si O O O Si O O O Si Si O Si Si Si Si O O O O Si O O O Si O Si O O O O Si O O O O O O Si Si O Si O O O O O Si O O O O Si O O Hf O O O O O O O O O O O O O O Hf O Hf O Hf O O Hf O O O O O Hf Hf O Hf O O O O O Hf O Hf Hf Hf O Hf O Hf O Hf O O O O O O Hf Hf Hf O Hf O O O Hf Hf Hf O O O O Hf Hf O O O C O O O C O O O Y C O O C O Y Y O Y O O", "tags": "1110011010111111010010010010010001010111011110111000001101001110101001011121111211222112221122121211212122222221122212121212111222121121211211121111111111111111111111", "positions_angstrom": [[1.78, 5.071, 11.348], [3.674, 8.038, 15.97], [10.479, 2.175, 14.782], [1.158, 9.436, 7.432], [10.282, 9.322, 8.238], [5.879, 5.234, 12.5], [4.6, 0.872, 12.592], [3.871, 9.848, 6.746], [0.723, 0.834, 14.186], [7.702, 5.45, 6.698], [3.983, 0.145, 9.64], [3.787, 6.773, 10.66], [0.464, 6.808, 9.932], [2.131, 7.64, 16.071], [1.414, 7.95, 14.613], [10.281, 10.419, 13.335], [6.388, 6.367, 6.499], [3.248, 9.243, 13.129], [8.786, 3.986, 9.091], [4.925, 8.612, 6.576], [10.285, 4.364, 9.56], [4.45, 1.598, 9.068], [5.206, 7.167, 7.259], [1.188, 0.054, 15.619], [5.641, 7.363, 8.824], [8.546, 9.056, 5.658], [2.128, 8.031, 13.177], [4.771, 2.083, 7.555], [7.656, 3.997, 5.963], [1.049, 5.313, 9.895], [1.164, 9.407, 5.82], [3.706, 4.853, 8.155], [9.131, 0.048, 6.061], [4.899, 4.902, 9.267], [3.899, 6.18, 7.219], [7.98, 3.439, 10.362], [9.299, 10.493, 7.691], [7.642, 2.796, 11.783], [9.086, 8.073, 11.568], [4.358, 4.709, 12.146], [9.624, 7.906, 7.778], [10.485, 8.083, 10.832], [4.823, 2.975, 14.307], [8.862, 2.411, 14.352], [5.302, 10.071, 10.422], [0.422, 7.996, 5.412], [2.831, 0.218, 10.822], [6.295, 6.156, 11.2], [5.224, 6.336, 9.993], [3.931, 3.467, 7.323], [6.352, 2.299, 7.422], [4.395, 0.877, 6.511], [0.125, 0.099, 5.355], [2.744, 9.601, 5.562], [7.992, 1.092, 14.679], [3.122, 0.248, 12.433], [9.46, 7.758, 6.142], [1.182, 8.246, 11.937], [7.792, 2.586, 6.769], [8.871, 6.288, 5.922], [6.733, 3.871, 12.585], [6.974, 1.324, 11.605], [8.931, 2.625, 12.739], [8.246, 1.367, 5.779], [5.868, 0.163, 11.842], [8.867, 2.793, 7.98], [2.089, 1.089, 13.347], [2.251, 5.004, 8.853], [7.91, 5.144, 8.303], [3.17, 5.759, 11.798], [3.472, 9.816, 8.334], [0.039, 9.361, 9.815], [8.34, 7.731, 16.393], [2.88, 9.407, 20.611], [1.186, 9.415, 24.222], [8.101, 2.397, 20.453], [2.794, 5.889, 20.534], [5.231, 5.896, 20.044], [0.451, 7.008, 19.756], [6.428, 5.917, 24.224], [5.503, 8.263, 18.884], [2.99, 7.735, 18.498], [1.5, 7.665, 22.405], [9.244, 9.42, 24.172], [9.24, 5.924, 24.179], [8.212, 0.787, 18.06], [5.492, 2.875, 19.814], [5.281, 0.668, 23.793], [4.031, 4.175, 22.212], [7.873, 5.921, 22.702], [5.726, 0.496, 18.183], [4.054, 7.642, 20.143], [4.031, 0.668, 22.207], [6.756, 4.17, 22.409], [6.915, 0.511, 16.381], [6.755, 0.669, 22.408], [8.121, 6.128, 20.352], [3.987, 5.927, 24.17], [5.148, 10.105, 15.885], [4.137, 4.487, 16.283], [5.285, 4.169, 23.796], [1.889, 0.549, 19.912], [6.755, 7.669, 22.411], [4.027, 3.994, 20.162], [1.504, 0.668, 22.405], [9.283, 0.669, 22.218], [9.242, 2.419, 24.173], [6.43, 9.419, 24.224], [1.501, 4.171, 22.399], [2.619, 9.417, 22.688], [3.988, 9.42, 24.162], [6.942, 2.598, 18.54], [9.041, 0.564, 19.914], [0.038, 0.667, 23.8], [9.282, 4.171, 22.22], [5.28, 7.668, 23.797], [8.902, 3.413, 18.21], [0.039, 4.168, 23.8], [7.368, 9.057, 15.296], [0.036, 7.666, 23.803], [6.443, 2.422, 16.563], [1.185, 5.914, 24.223], [8.055, 9.459, 20.608], [1.185, 2.421, 24.216], [0.108, 9.826, 19.763], [0.542, 4.521, 18.704], [6.702, 6.425, 18.821], [2.621, 5.919, 22.691], [7.871, 9.419, 22.701], [3.988, 2.42, 24.161], [1.788, 6.116, 18.736], [6.429, 2.419, 24.22], [6.65, 6.752, 16.578], [6.652, 4.608, 18.018], [7.873, 2.419, 22.699], [9.33, 7.89, 20.141], [2.62, 2.42, 22.686], [2.807, 0.324, 18.237], [2.742, 2.423, 20.545], [9.283, 7.666, 22.218], [9.506, 6.012, 16.18], [9.765, 3.683, 19.967], [4.367, 9.703, 17.71], [4.03, 7.667, 22.209], [2.608, 3.646, 13.93], [1.659, 6.234, 16.667], [3.189, 4.095, 17.001], [0.172, 1.935, 19.95], [2.189, 3.432, 16.626], [3.031, 6.683, 13.136], [3.708, 3.323, 14.129], [6.39, 9.453, 12.771], [0.011, 5.369, 14.293], [5.947, 6.019, 13.915], [5.36, 8.284, 14.577], [9.783, 6.158, 14.853], [8.374, 7.786, 18.349], [3.244, 4.472, 18.298], [0.507, 9.634, 16.235], [9.771, 9.534, 16.174], [10.451, 3.972, 16.589], [6.374, 4.533, 15.807], [8.475, 3.693, 15.237], [8.566, 9.206, 13.284], [9.152, 7.211, 14.399], [1.202, 8.789, 16.926]]}, "run_times": ["melt and quench of 2 cells with the learned potential PET-MAD, 64 runs (166 atoms): 2,106 to 6,745 s each on 4 vCPUs (AMD EPYC, Intel Xeon).", "r²SCAN relaxation, 125 runs (166 atoms): 161 to 999 s each on 16 vCPUs (AMD EPYC, Intel Xeon).", "HSE06 single point, 4 runs (166 atoms): 435 to 1,223 s each on 16 vCPUs (AMD EPYC, Intel Xeon)."]}